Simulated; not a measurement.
{"formula": "TlYP2S6", "space_group": "P2_1", "property": "relaxed structure and formation energy", "method": {"name": "r²SCAN", "program": "our DFT code", "known_error": "On compounds other than oxides and halides in our tests, it missed measured formation enthalpies by 0.06 eV per atom and volumes by 1.6% on average. Its competing phases and elements may have used any of our builds. Put on one zero, their energies agreed within 0.13 meV per atom in nine of ten, but about one magnetic run in fifty ended in another state."}, "notes": ["A learned potential took the relaxation's first steps, and DFT finished it. No distortion of lower symmetry was looked for, except any that an order of spins or orbitals brings, so the crystal may be unstable against one.", "The values with spin–orbit coupling rest on a further run, with no atom moved. All the others leave it out. In our tests on six compounds, our DFT code and VASP differed by 0.01 eV per atom on average in the coupling's effect on the formation energy.", "The hull is built from a list of measured and predicted phases of these elements, in the same method. Most of those were relaxed by a learned potential and then loosely by DFT, which in a few left the potential's cell as it was.", "In our tests the cohesive energies of 22 transition metals missed by 0.4 eV per atom on average, and a compound carries its elements' errors in proportion.", "Without spin–orbit coupling, which lowers free atoms of Tl, Pb, Bi and Po, the cohesive energy is too high.", "A label such as P1 counts that element's sites, in the structure's order.", "Our list of phases has no other structure of this formula, so none was compared.", "The gap in r²SCAN is typically 20 to 30% too narrow, by our tests."], "values": {"formation_energy_eV_per_atom": -0.939, "energy_above_hull_meV_per_atom": 0, "cohesive_energy_eV_per_atom": 4.01, "band_gap_eV": 2.47, "gap_is_direct": false, "least_direct_gap_eV": 2.71, "density_g_per_cm3": 3.78, "volume_Å3_per_atom": 24.08, "magnetic_order": "none", "formation_energy_with_spin_orbit_eV_per_atom": -0.922, "band_gap_with_spin_orbit_eV": 2.45, "least_direct_gap_with_spin_orbit_eV": 2.61, "dimensions_of_bonding": 3, "is_polar": true, "nearest_neighbours_Å": {"P–S": 1.98, "Y–S": 2.84, "Tl–S": 3.17}, "neighbours": {"Tl": "8 S at 3.17 to 3.71 Å [1 more S at 3.88 Å]", "Y": "8 S at 2.84 to 2.97 Å", "P1 and P2": "3 S at 1.98 to 2.06 Å and 1 P at 2.23 Å", "S1 and S2": "1 P at 2.00 to 2.01 Å, 1 Y at 2.89 to 2.92 Å and 2 Tl at 3.26 to 3.55 Å", "S3 and S6": "1 P at 2.05 to 2.06 Å and 2 Y at 2.84 to 2.97 Å", "S4": "1 P at 1.98 Å and 3 Tl (1 at 3.17, 1 at 3.28 and 1 at 3.45 Å)", "S5": "1 P at 2.05 Å, 2 Y at 2.88 and 2.96 Å and 1 Tl at 3.71 Å"}, "shortest_distances_of_other_pairs_Å": {"Tl–P": 3.75}, "lowest_mixture_of_other_formulas": [{"formula": "Tl2YP2S7", "space_group": "C2/c", "share_of_atoms": 0.4, "formation_energy_eV_per_atom": -0.897, "structure_is_from": "the Materials Project"}, {"formula": "TlYP2S7", "space_group": "P2_1/c", "share_of_atoms": 0.367, "formation_energy_eV_per_atom": -0.884, "structure_is_by_analogy": true}, {"formula": "YPS4", "space_group": "I4_1/acd", "share_of_atoms": 0.2, "formation_energy_eV_per_atom": -1.222, "structure_is_from": "the Materials Project"}, {"formula": "P", "share_of_atoms": 0.033}], "energy_above_that_mixture_meV_per_atom": -12}, "structure": {"cell": {"a": 6.5, "b": 7.318, "c": 10.138, "beta": 92.95}, "sites": [["Tl", "2a", 0.1872, 0, 0.4992], ["Y", "2a", 0.2851, 0.774, 0.9984], ["P", "2a", 0.1714, 0.2861, 0.8314], ["P", "2a", 0.3021, 0.5123, 0.7141], ["S", "2a", 0.099, 0.6989, 0.2485], ["S", "2a", 0.098, 0.7149, 0.7369], ["S", "2a", 0.1269, 0.4059, 0.011], ["S", "2a", 0.3374, 0.4261, 0.5319], ["S", "2a", 0.4008, 0.093, 0.8391], ["S", "2a", 0.4435, 0.0801, 0.1663]], "relaxed_in": "r²SCAN", "before_relaxation": {"source": "a guess, made by putting other elements into another crystal's structure, and relaxing or resizing it with learned potentials", "space_group": "P2_1", "cell": {"a": 6.496, "b": 7.318, "c": 10.096, "beta": 92.42}, "sites": [["Tl", "2a", 0.1813, 0, 0.4989], ["Y", "2a", 0.2877, 0.7774, 0.998], ["P", "2a", 0.1731, 0.2872, 0.8316], ["P", "2a", 0.3048, 0.5131, 0.7129], ["S", "2a", 0.0968, 0.7003, 0.2484], ["S", "2a", 0.0999, 0.7154, 0.7379], ["S", "2a", 0.1287, 0.4079, 0.0116], ["S", "2a", 0.3413, 0.4275, 0.5299], ["S", "2a", 0.4024, 0.0937, 0.8384], ["S", "2a", 0.4412, 0.0823, 0.1686]]}}, "notes_on_the_results": {"notes": ["Through its 8 S, Tl shares faces with 2 Tl, edges with 1 Y and 2 P, and corners with 4 Tl, 4 Y and 4 P. Through its 8 S, Y shares edges with 1 Tl, 2 Y and 2 P, and corners with 4 Tl, 2 Y and 4 P. Through its 3 S, P1 shares edges with 1 Tl and 1 Y, and corners with 1 Tl and 3 Y. Through its 3 S, P2 shares edges with 1 Tl and 1 Y, and corners with 3 Tl and 1 Y.", "The formation energy is relative to hcp Tl, hcp Y (ferromagnetic in r²SCAN, unlike the real metal; the moments lower that metal by about 40 meV per Y atom), black P (measured enthalpies usually start from red P or else from white P, which lies higher) and orthorhombic S₈.", "The relaxed crystal is itself among the listed phases, one built by analogy with a form of TlYP₂Se₆.", "No moments survive from a start with parallel spins.", "The band gap is indirect, from the zone-boundary point k = (0.5, 0, −0.5) to Γ. The least direct gap lies at a point near k = (0.44, 0.02, 0.2). Here k is in the reciprocal axes of the conventional cell."]}, "run_times": {"relaxation_and_ground_state": ["The learned potential PET-MAD, first guess at the structure, which DFT may not use (20 atoms): 27 s on 4 vCPUs (AMD EPYC).", "Our DFT code, r²SCAN single point, 2 runs (20 atoms): 13 s (12 k-points) and 42 s (24 k-points, spin-polarised) on 4 vCPUs (Intel Xeon).", "Our DFT code, r²SCAN relaxation, 2 runs (20 atoms): 12 s (90 k-points, 2 steps) and 14 s (24 k-points, 9 steps) on 16 vCPUs (AMD EPYC).", "Our DFT code, r²SCAN single point with band energies, 3 runs (20 atoms, 24 k-points): from 12 s (bands at 30 k-points) to 20 s (bands at 53 k-points) on 16 vCPUs (AMD EPYC), summing to 46 s.", "Our DFT code, r²SCAN+SOC single point with band energies (20 atoms, 12 k-points, bands at 15 k-points): 14 s on 16 vCPUs (AMD EPYC).", "Together these used 28 vCPU-minutes."]}}